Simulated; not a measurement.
{"formula": "ZnPtF6", "space_group": "R-3", "property": "point defect", "of": {"defect": "Li on Zn's site"}, "method": {"name": "HSE06 supercell at one k-point, with the atoms held where r²SCAN left them after a search in PBEsol, and corrected for its size", "program": "VASP 6.6.1, with our DFT code for the band gap and the permittivities, and pydefect 0.10.1 for the correction", "known_error": "Only two deep acceptors' levels were checked, which were 0.06 and 0.13 eV deeper than measured; it binds localised holes less deeply than our study in r²SCAN, by up to 2 eV in the widest gaps."}, "notes": ["Charges from +3 to −1 were calculated, in a supercell of 64 atoms whose images lie 9.9 Å apart. There, at one k-point, VASP relaxed 13 defect structures with PBEsol, and then, with r²SCAN, the best at each charge that the defect held. A relaxation stops, often at its first step in the second functional, once it is predicted to gain under 4 meV more in the first or 8 meV in the second, and that gain is counted. One that runs out of steps may have up to 50 meV left. The size correction (after Kumagai and Oba) uses a static permittivity of 5.3 to 6.1 by axis.", "Only the nearest neighbours are listed, so longer bonds may be left out.", "In such a compound of Pt, HSE06's gap may be too wide as well as too narrow, and the levels' depths err with it.", "The remaining notes are on the crystal's structure and ground state.", "In our tests on compounds of Rh, Ir, Pd, Pt or Au with oxygen or a halogen, the gap in r²SCAN was typically 30 to 50% narrower than HSE06's, which may itself be too wide.", "With spin–orbit coupling a gap in r²SCAN is usually too narrow, so it needn't be nearer the real one than the gap without."], "values": {"host_band_gap_eV": 4.36, "stable_charges": [0, -1], "further_charges_may_be_stable": true, "transition_levels": [{"charges": "0/-1", "above_valence_band_eV": 0.66, "below_conduction_band_eV": 3.7}]}, "structure": {"cell": {"a": 4.971, "c": 13.79}, "sites": [["Zn", "3a", 0, 0, 0], ["Pt", "3b", 0, 0, 0.5], ["F", "18f", 0.0084, 0.3556, 0.2488]], "relaxed_in": "r²SCAN", "starting_structure": "a measured one from the Crystallography Open Database"}, "ground_state": {"method": "r²SCAN", "program": "our DFT code", "energy_above_hull_meV_per_atom": 0, "magnetic_order": "none"}, "notes_on_the_results": {"notes": ["VASP then ran HSE06 on two of the defect's structures and on the perfect cell, with the atoms held. Those are the states that were stable in r²SCAN or might become so, and the hybrid hasn't tested any other charge. The valence-band top is the perfect cell's highest level, moved by r²SCAN's step from its k-point to the true top, and the gap of 4.4 eV is HSE06's by our DFT code. These values leave out spin–orbit coupling, which narrows the ground state's gap by 0.11 eV.", "As the Fermi level rises through the gap, the defect's charge goes from 0 to −1. (0/−1) lies 0.66 eV above the valence-band top and 3.70 eV below the conduction-band bottom. No positive state was found to be stable in the gap (but no starting structure put a second hole into the first one's distortion).", "Counting from the valence-band top, the study from r²SCAN's energies, in the same gap, has (0/−1) at 1.48 eV.", "At a charge of −1, it has 6 F at 1.99 to 2.03 Å, where Zn had 6 F at 2.02 Å. At a charge of 0, with one unpaired electron and 49% of the atoms' spin on one Pt, it has 6 F at 1.87 to 2.27 Å, where Zn had 6 F at 2.02 Å.", "The study in r²SCAN traps a hole 1.48 eV from the valence-band top, at a charge of 0. Methods can differ by half an eV or more on such a carrier, even on one structure."]}, "run_times": {"this_property": ["Our DFT code, r²SCAN single point (8 atoms, 98 k-points): 3 s on 4 vCPUs (Intel Xeon).", "Our DFT code, HSE06 single point with band energies (8 atoms, 98 k-points, bands at 1 k-point): 16 s on 16 vCPUs (Intel Xeon).", "Our DFT code, r²SCAN single point with band energies (8 atoms, 6×6×6 k-mesh, bands at 4 k-points): 5 s on 4 vCPUs (Intel Xeon).", "Our DFT code, r²SCAN DFPT Γ-point phonons, permittivity and Born charges with their ground state (8 atoms, 196 k-points): 1.9 min on 16 vCPUs (Intel Xeon).", "pydefect, finite-size charge corrections, 20 runs: 2 to 3 s each on 4 vCPUs (AMD EPYC), summing to 41 s.", "Its runs, timed or not, include those on the perfect crystal, and the semilocal search for the defect's structures."]}}